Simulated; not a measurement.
{"formula": "Ru2Zn6Ge", "space_group": "C2/m", "property": "Bader charges", "method": {"name": "r²SCAN, with Bader's analysis of the density", "program": "our DFT code", "known_error": "In our tests on over 100 crystals, our DFT code's and VASP's mean charges of an element differed by 0.01 e in the median, and by about 0.3 e at most, in perchlorates, where our DFT code's match a calculation with all the electrons."}, "notes": ["Sites are numbered by element in the order of the structure's list, and are given only where an element's atoms differ by 0.05 e or more.", "A Bader charge is not an oxidation state: in a salt it's usually smaller, and in an alloy it also counts how the atoms share the space.", "Our own script averages the atoms' charges, and gives any maximum of the density on a bond between two like atoms of a non-metal or metalloid to those atoms.", "Electrons between the atoms, as in an electride, count as an atom's unless the density has a maximum there."], "values": {"mean_charges_e": {"Ru": -0.53, "Zn": 0.14, "Ge": 0.2}, "charges_of_unlike_sites_e": {"Zn1": 0.22, "Zn2": 0.15, "Zn3": 0.05}, "mean_basin_volumes_Å3": {"Ru": 17.2, "Zn": 12.8, "Ge": 13.4}}, "structure": {"cell": {"a": 12.128, "b": 3.743, "c": 5.847, "beta": 110.28}, "sites": [["Ru", "4i", 0.4529, 0, 0.7172], ["Zn", "4i", 0.1056, 0, 0.6449], ["Zn", "4i", 0.2293, 0, 0.3456], ["Zn", "4i", 0.3237, 0, -0.0006], ["Ge", "2a", 0, 0, 0]], "relaxed_in": "r²SCAN", "starting_structure": "a calculated one from the Alexandria database"}, "ground_state": {"method": "r²SCAN", "program": "our DFT code", "energy_above_hull_meV_per_atom": 97, "magnetic_order": "none"}, "run_times": {"this_property": ["Our DFT code, r²SCAN single point with Bader charges (9 atoms, 784 k-points): 21 s on 16 vCPUs (AMD EPYC)."]}}